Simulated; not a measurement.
{"formula": "ZnS", "space_group": "P6_3mc", "property": "relaxed structure and ground state", "method": {"name": "vdW-DF-cx", "program": "VASP 6.6.1", "in_general": "The crystal is relaxed with density functional theory in VASP, a plane-wave PAW code, using vdW-DF-cx, a nonlocal van der Waals functional, with spin. DFT starts from a learned potential's guess (PET-MAD or PET-OMat) where that lies near the starting structure, and from the starting structure too where the guess goes far. A few collinear magnetic orders are tried wherever a moment survives, and the relaxation keeps the starting symmetry unless such an order lowers it. All this is at 0 K, for perfectly ordered crystals, without zero-point energy, spin–orbit coupling or a Hubbard U. VASP gives the energies, forces and stresses, and our own optimiser moves the atoms and the cell, with the stress corrected for the finite cutoff."}, "values": {"volume_Å3_per_atom": 19.44, "density_g_per_cm3": 4.16, "formation_energy_eV_per_atom": -0.826, "band_gap_eV": 2.17, "least_direct_gap_eV": 2.17, "magnetic_order": "none"}, "structure": {"cell": {"a": 3.796, "c": 6.233}, "sites": [["Zn", "2b", "1/3", "2/3", 0], ["S", "2b", "1/3", "2/3", 0.3738]], "relaxed_in": "vdW-DF-cx", "starting_structure": "a measured one from the Crystallography Open Database", "before_relaxation": {"space_group": "P6_3mc", "cell": {"a": 3.823, "c": 6.261}, "sites": [["Zn", "2b", "1/3", "2/3", 0], ["S", "2b", "1/3", "2/3", 0.3748]]}}, "measured": ["Measured at an unlisted temperature: a = 3.823 Å and c = 6.261 Å (Kisi and Elcombe, Acta Crystallographica C, 1989; COD 1100044). The relaxed volume is 1.9% smaller. In the measured cell, the relaxed fractional coordinates put every atom within 0.01 Å of its measured place."], "notes_on_the_results": {"notes": ["Relaxed ZnS: space group P6_3mc, 4 atoms in the primitive cell, 19.44 Å³ per atom, 4.16 g/cm³", "Neighbours: Zn has 4 S at 2.33 Å [ZnS₄ tetrahedron]. S has 4 Zn at 2.33 Å. The shortest Zn–Zn distance is 3.80 Å.", "Formation energy: −0.826 eV per atom, from hcp Zn (space group P6_3/mmc) and orthorhombic S₈ (space group Fddd).", "Magnetism: no moments survive from a start with parallel spins.", "Band gap (vdW-DF-cx): 2.17 eV, direct, at Γ."]}, "run_times": {"this_calculation": ["VASP, vdW-DF-cx single point, 2 runs (4 atoms): 16 s (75 k-points, spin-polarised, light settings) and 24 s (320 k-points) on 16 vCPUs (AMD EPYC).", "The learned potential PET-OMat, finite-difference Hessian to precondition DFT's relaxation (4 atoms): 9 s on 4 vCPUs (AMD EPYC).", "VASP, vdW-DF-cx relaxation (4 atoms, 75 k-points, 3 steps): 27 s on 16 vCPUs (AMD EPYC).", "VASP, vdW-DF-cx single point with band energies (4 atoms, 144 k-points, bands at 91 k-points): 43 s on 16 vCPUs (AMD EPYC).", "Together these used 30 vCPU-minutes."]}}